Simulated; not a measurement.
{"formula": "Mg2Ir5PtB2", "space_group": "P4/mbm", "property": "Mössbauer parameters", "of": {"nucleus": "193Ir"}, "method": {"name": "r²SCAN", "program": "dft", "known_error": "These runs use's own PAW data, which differ from the ground state's."}, "notes": ["Spin–orbit coupling is left out, which can move the gradients at and beside Ir and Pt. In our tests it moved some heavy elements' by next to nothing, and Bi's in Bi₂Se₃ by over half."], "structure": {"cell": {"a": 9.584, "c": 2.917}, "sites": [["Mg", "4g", 0.1776, 0.6776, 0], ["Ir", "2c", 0, 0.5, 0.5], ["Ir", "8j", 0.0721, 0.223, 0.5], ["Pt", "2a", 0, 0, 0], ["B", "4g", 0.3772, 0.8772, 0]], "relaxed_in": "r²SCAN", "starting_structure": "a calculated one from the Alexandria database"}, "values": {"sites": {"Ir1": {"isomer_shift_mm_per_s": -0.19, "quadrupole_splitting_mm_per_s": -1.44, "Vzz_1e21_V_per_m2": -8.62, "asymmetry": 0.72, "Vzz_axis": "at right angles to c"}, "Ir2": {"isomer_shift_mm_per_s": -0.37, "quadrupole_splitting_mm_per_s": 1.8, "Vzz_1e21_V_per_m2": 11.5, "asymmetry": 0.31, "Vzz_axis": "at right angles to c"}}, "mean_isomer_shift_mm_per_s": -0.34}, "ground_state": {"method": "r²SCAN", "program": "dft", "energy_above_hull_meV_per_atom": 66, "magnetic_order": "none"}, "notes_on_the_results": {"notes": ["The parameters are for atoms at rest. Velocities are for the γ ray of 73 keV. The splitting has the sign of eQVzz, for the ground level's tabulated quadrupole moment Q of +751 mb (Stone, IAEA, INDC(NDS)-0833, 2021). A site's number counts its element's sites in the structure's order.", "By Löwdin's projections in the DFT code, Ir1's d orbitals hold 8.02 electrons, and dxy + dx²−y² − (dxz + dyz)/2 − dz² is +0.35, with z along the axis of Vzz; Ir2's d orbitals hold 8.08 electrons, and dxy + dx²−y² − (dxz + dyz)/2 − dz² is −0.40, with z along the axis of Vzz. These counts move charge from anions to cations, so they compare only between sites with like neighbours, and to about 0.03 electron. A positive imbalance makes Vzz more positive, but uneven p orbitals, which aren't counted, often outweigh it.", "The isomer shift is against Ir metal, from the density at the nucleus by a straight line that is fitted to the measured shifts of 7 sites. So few sites make the known error itself unsure, and five of them are complex ions, which we calculated in salts of our own choice."]}, "run_times": {"this_property": ["r²SCAN single point with electric field gradients (20 atoms, 700 k-points): 69 s on 4 vCPUs (Intel Xeon).", "r²SCAN single point with electric field gradients on a coarser k-mesh as a check (20 atoms, 324 k-points): 77 s on 4 vCPUs (Intel Xeon).", "r²SCAN single point (20 atoms, 324 k-points): 19 s on 16 vCPUs (Intel Xeon).", "Together these used 15 vCPU-minutes."]}}